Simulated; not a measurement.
{"formula": "Zn2GaV3O11", "space_group": "P-1", "property": "band gap under pressure", "method": {"name": "r²SCAN, from cells of slightly less and more volume with the shape and atoms relaxed, at 0 K", "program": "dft", "known_error": "In our tests of r²SCAN on nine mostly stiff crystals without moments, the gap's dE/d ln V was on average 1.0 eV from the measured one and its dE/dP 7 meV per GPa, though a soft crystal's error per GPa can be many times that."}, "notes": ["The remaining notes are on the crystal's structure and ground state.", "In our tests on thirteen oxides of pentavalent V, the gap in r²SCAN was from 13% narrower than the measured one to 30% wider, and more often wider."], "caution": "Some of these results are doubtful; see the notes after them.", "values": {"gap_slope_with_pressure_meV_per_GPa": null, "gap_slope_with_log_volume_eV": null, "least_direct_gap_slope_with_log_volume_eV": null, "hydrostatic_bulk_modulus_GPa": 137}, "structure": {"cell": {"a": 6.455, "b": 6.799, "c": 9.845, "alpha": 97.83, "beta": 101.73, "gamma": 101.36}, "sites": [["Zn", "2i", 0.1779, 0.3785, 0.3367], ["Zn", "2i", 0.2147, 0.9953, 0.7221], ["Ga", "2i", 0.3108, 0.3241, 0.9974], ["V", "2i", 0.2447, 0.8223, 0.0252], ["V", "2i", 0.3017, 0.9256, 0.3861], ["V", "2i", 0.3248, 0.5148, 0.7125], ["O", "2i", 0.0182, 0.288, 0.0039], ["O", "2i", 0.1103, 0.0661, 0.3525], ["O", "2i", 0.1527, 0.6823, 0.7245], ["O", "2i", 0.1875, 0.6837, 0.3589], ["O", "2i", 0.255, 0.3001, 0.7864], ["O", "2i", 0.284, 0.0297, 0.9401], ["O", "2i", 0.3057, 0.432, 0.5453], ["O", "2i", 0.3469, 0.922, 0.1951], ["O", "2i", 0.3759, 0.6227, 0.9884], ["O", "2i", 0.3868, 0.9918, 0.5794], ["O", "2i", 0.3931, 0.3709, 0.2111]], "relaxed_in": "r²SCAN", "starting_structure": "a calculated one from the Materials Project"}, "ground_state": {"method": "r²SCAN", "program": "dft", "energy_above_hull_meV_per_atom": 2, "band_gap_eV": 2.88, "magnetic_order": "none"}, "notes_on_the_results": {"notes": ["With 2% less and more volume (steps of 0.02 in ln V), and the shape and atoms relaxed, the pressure changes by +2.86 and −2.61 GPa, which is a bulk modulus of 137 GPa. Each 1% of volume changes a by 0.26%, b by 0.31% and c by 0.40%, and the angles too.", "The r²SCAN gap changes by −27 meV when squeezed and by +14 meV when stretched. Those make no single slope. The squeezed side alone gives a dE/d ln V of 1.37 eV and the stretched side 0.70, and neither counts as a result.", "The least direct gap changes by −17 meV when squeezed and by +9 meV when stretched. Those make no single slope. The squeezed side alone gives a dE/d ln V of 0.86 eV and the stretched side 0.46, and neither counts as a result."]}, "run_times": {"this_property": ["r²SCAN relaxation in a fixed cell, 9 runs (34 atoms, 112 k-points): from 62 s (5 steps) to 99 s (6 steps) on 16 vCPUs, summing to 12 min.", "r²SCAN single point with band energies, 3 runs (34 atoms, 24 k-points): from 15 s to 23 s (both of those: bands at 78 k-points) on 16 vCPUs (AMD EPYC), summing to 56 s.", "Together these used 3.4 vCPU-hours."]}}